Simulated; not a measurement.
{"material": "K on InAlAs₂(001)", "family": "semiconductors under one contact", "design": {"semiconductor": "InAlAs2", "face": "(001)", "contact": "K"}, "name": "K on InAlAs₂(001)", "semiconductor": "InAlAs2", "semiconductor_face": "(001)", "contact": "K", "contact_structure": "bcc", "contact_space_group": "Im-3m", "spin": "none, so any magnetic order is left out", "terminating_element": null, "segregated_element": null, "method": "Periodic cells of alternating semiconductor and contact, each with two interfaces and its own orientation of the contact, which takes the strain. The learned potential PET-MAD chose each cell's endings and arrangement. Our DFT code then relaxed all but the semiconductor's middle in r²SCAN (PAW, 480 eV). A barrier joins r²SCAN's Fermi level to the bulk's HSE06 band edges through the electrostatic potential in that middle, with spin–orbit coupling in the valence edge. It and the interface energy are means of the cell's two interfaces. The interface energy is against the bulk semiconductor and the strained contact, whose strain energy is the learned potential's, at the chemical potentials given, which are in the middle of any range that is left free, and against the pure element for any added atoms. That with no reservoir has each cell at the potentials that favour it least, of those that the two crystals allow with the difference between the two mixed elements held as given. A relaxation has settled once its forces are under 0.12 eV/Å and the next step promises under 0.03 eV, or once they are under 0.35 eV/Å and two steps have gained under 0.03 eV.", "check_against_measurements": {"summary": "The calculated electron barriers were compared with 84 published values, for cleanly laid metals and a few silicides on 16 semiconductors, and their difference between two semiconductors under one contact was 0.42 eV off (root mean square), or 0.38 eV without two partly finished cases. Diamond, SiC, GaN and ZnO were then set aside, as their barriers had been 0.6 to 1.2 eV off in separate checks of changing the contact, and on the other eleven it was 0.30 eV off, against 0.58 eV for predicting none, with barriers that were 0.16 eV too low on average, and nearly 0.4 eV on ZnS, ZnTe and CdTe. The difference between two contacts on one III–V crystal was worse than predicting none, and so was that between two nitrides or other such compounds on Si or Ge. On Ge, counting a later comparison, six of the seven contacts that were calculated under 0.35 eV measure 0.49 to 0.60. The ordered alloys, InAs, GaSb, AlSb, AlP, BP, BAs, BeTe, CdSe, the polar faces of CdS, compound contacts on any of these but Si and Ge, hole barriers, interface energies and the effect of changing the face are unchecked.", "properties": {"electron barrier": {"bar": "missed, with an error in a change of 0.42 eV, against a bar of 0.40 and 1.50 for predicting no change, once two partly finished cases are counted", "least_change_taken_as_resolved": "0.45 eV"}}, "failed": {"a barrier's change between two contacts on one III–V crystal": "an error in a change of 0.22 eV, against a bar of 0.40 and 0.17 for predicting no change", "a barrier's change between two nitrides or other such compounds on Si or Ge": "an error in a change of 0.36 eV, against a bar of 0.40 and 0.26 for predicting no change"}}, "notes": ["arsenic's chemical potential is against its layers as r²SCAN relaxed them, which lie much further apart than in grey arsenic", "every interface is clean and at 0 K; the search lets the outer 3 to 4 Å of each crystal mix, which for a reactive metal can take up most or all of the contact, as that may be only 11 Å thick", "the search is short and can miss the lowest arrangement, and the barriers have no image lowering or band bending", "the k-mesh is shifted to leave out the zone's centre, so states at a band's very edge aren't sampled; a negative barrier means that the Fermi level lies in the band, and its size is rough", "VASP supplied the band edges' small steps from the k-mesh to the true extrema, and the spin–orbit shift", "the two mixed elements' chemical potentials differ as the energies of formation of InAs and AlAs do, or as nearly as the contact allows", "InAlAs₂ is an ordered crystal, which stands for the alloy with equal parts"], "caution": "Some of these results are doubtful; see the notes after them.", "electron_barrier_eV": 0.76, "hole_barrier_eV": 0.6, "hse06_band_gap_eV": 1.36, "interface_energy_J_per_m2": -0.26, "interface_energy_with_no_reservoir_J_per_m2": -0.09, "values_are": "means over the cells", "cells_without_a_result": 0, "barrier_standard_error_eV": 0.25, "barrier_standard_error_is": "from the difference between a cell's two interfaces", "chemical_potentials_against_the_elements_eV": {"In": -0.37, "Al": -0.85, "As": -0.37, "K": 0.0}, "cells": [{"contact_face": "(211)", "contact_strains_percent": [5.8, -6.6], "area_angstrom2": 69.1, "formula": "Al16As34In14K15", "electron_barrier_eV": 0.76, "hole_barrier_eV": 0.6, "interface_energy_J_per_m2": -0.26, "rough_electron_barriers_at_the_semiconductors_upper_and_lower_faces_from_the_field_in_its_middle_eV": [1.01, 0.5], "k_mesh": [4, 4, 1], "largest_force_eV_per_angstrom": 0.071, "relaxation_settled": true, "thickest_mixed_layer_angstrom": 2.5, "contact_atoms": 15, "contact_atoms_over_3.6_angstrom_from_the_semiconductors": 1, "structure_from_the_learned_potential": {"lattice_angstrom": [[-8.311, 0.0, 0.0], [-4.156, -8.311, 0.0], [3.243, 0.139, 36.122]], "species": ["As", "K", "K", "K", "K", "As", "As", "As", "As", "In", "In", "Al", "Al", "Al", "Al", "As", "As", "As", "As", "In", "In", "In", "In", "As", "As", "As", "As", "Al", "Al", "Al", "Al", "As", "As", "As", "As", "In", "In", "In", "In", "As", "As", "As", "As", "Al", "Al", "Al", "Al", "As", "As", "As", "As", "In", "In", "In", "In", "As", "As", "As", "As", "Al", "Al", "Al", "Al", "As", "As", "As", "As", "K", "K", "K", "K", "As", "K", "K", "K", "K", "K", "K", "K"], "cartesian_positions_angstrom": [[-4.155, -1.997, -13.122], [-6.11, -3.927, -11.128], [-6.433, -8.485, -11.004], [-10.673, -4.007, -11.224], [-10.204, -8.448, -11.018], [-4.462, -2.064, -8.831], [-7.947, -6.253, -8.973], [-7.995, -2.055, -8.987], [-4.486, -6.234, -8.98], [-2.053, -2.154, -8.007], [-10.369, -6.142, -8.126], [-8.034, -4.159, -7.524], [-4.383, -4.166, -7.446], [-8.294, -8.294, -7.412], [0.022, 0.02, -7.485], [-10.362, -4.176, -6.132], [-6.235, -4.162, -5.884], [-10.39, -8.224, -6.031], [-6.198, -8.372, -6.026], [-10.389, -6.233, -4.298], [-6.233, -6.233, -4.298], [-6.233, -2.078, -4.298], [-2.078, -2.078, -4.298], [-8.311, -6.233, -2.695], [-4.156, -6.233, -2.695], [-4.156, -2.078, -2.695], [-8.311, -2.078, -2.695], [-8.311, -4.156, -1.348], [-4.156, -4.156, -1.348], [-8.311, -8.311, -1.348], [0.0, 0.0, -1.348], [-10.389, -4.156, 0.0], [-6.233, -4.156, 0.0], [-10.389, -8.311, 0.0], [-6.233, -8.311, 0.0], [-10.389, -6.233, 1.603], [-6.233, -6.233, 1.603], [-6.233, -2.078, 1.603], [-2.078, -2.078, 1.603], [-8.311, -6.233, 3.206], [-4.156, -6.233, 3.206], [-4.156, -2.078, 3.206], [-8.311, -2.078, 3.206], [-8.311, -4.156, 4.554], [-4.156, -4.156, 4.554], [-8.311, -8.311, 4.554], [0.0, 0.0, 4.554], [-10.389, -4.124, 5.923], [-6.234, -4.11, 5.891], [-10.389, -8.358, 5.902], [-6.234, -8.362, 5.873], [-6.23, -6.244, 7.382], [-10.39, -6.255, 7.458], [-2.076, -2.058, 7.596], [-6.23, -2.086, 7.601], [-8.27, -6.257, 8.999], [-4.193, -6.248, 9.004], [-8.304, -2.067, 9.234], [-4.152, -2.058, 9.235], [-4.239, -4.265, 10.465], [-8.222, -4.277, 10.462], [-8.125, -8.204, 10.498], [-4.339, -8.203, 10.491], [-10.385, -4.828, 11.867], [-6.232, -4.094, 11.873], [-10.392, -7.475, 11.89], [-2.075, -0.142, 12.006], [-4.235, -2.083, 13.223], [-8.237, -2.113, 13.174], [-7.896, -6.222, 13.528], [-4.568, -6.195, 13.483], [-10.414, -8.031, 14.388], [-4.478, -0.315, 17.137], [-10.435, -4.939, 15.9], [-8.535, -0.515, 16.786], [1.777, -1.396, 21.18], [-6.207, -4.489, 17.895], [-6.157, -7.818, 21.075], [-1.795, -3.972, 20.671]]}, "structure_relaxed_in_r2scan": {"lattice_angstrom": [[-8.311, 0.0, 0.0], [-4.156, -8.311, 0.0], [3.32, -0.097, 36.187]], "species": ["As", "K", "K", "K", "K", "As", "As", "As", "As", "In", "In", "Al", "Al", "Al", "Al", "As", "As", "As", "As", "In", "In", "In", "In", "As", "As", "As", "As", "Al", "Al", "Al", "Al", "As", "As", "As", "As", "In", "In", "In", "In", "As", "As", "As", "As", "Al", "Al", "Al", "Al", "As", "As", "As", "As", "In", "In", "In", "In", "As", "As", "As", "As", "Al", "Al", "Al", "Al", "As", "As", "As", "As", "K", "K", "K", "K", "As", "K", "K", "K", "K", "K", "K", "K"], "cartesian_positions_angstrom": [[-4.175, -1.744, -13.223], [-6.054, -3.983, -10.684], [-6.465, -8.23, -10.918], [-10.674, -4.218, -12.409], [-10.234, -8.625, -10.878], [-4.462, -2.013, -8.61], [-7.953, -6.298, -8.719], [-7.971, -2.012, -8.743], [-4.514, -6.31, -8.754], [-2.078, -2.79, -9.116], [-10.387, -5.591, -9.088], [-8.176, -4.152, -7.339], [-4.268, -4.164, -7.294], [-8.288, -8.3, -7.227], [0.009, -0.002, -7.298], [-10.371, -4.167, -5.992], [-6.238, -4.161, -5.848], [-10.392, -8.287, -5.901], [-6.203, -8.325, -5.892], [-10.389, -6.233, -4.298], [-6.233, -6.233, -4.298], [-6.233, -2.078, -4.298], [-2.078, -2.078, -4.298], [-8.311, -6.233, -2.695], [-4.156, -6.233, -2.695], [-4.156, -2.078, -2.695], [-8.311, -2.078, -2.695], [-8.311, -4.156, -1.348], [-4.156, -4.156, -1.348], [-8.311, -8.311, -1.348], [0.0, 0.0, -1.348], [-10.389, -4.156, 0.0], [-6.233, -4.156, 0.0], [-10.389, -8.311, 0.0], [-6.233, -8.311, 0.0], [-10.389, -6.233, 1.603], [-6.233, -6.233, 1.603], [-6.233, -2.078, 1.603], [-2.078, -2.078, 1.603], [-8.311, -6.233, 3.206], [-4.156, -6.233, 3.206], [-4.156, -2.078, 3.206], [-8.311, -2.078, 3.206], [-8.311, -4.156, 4.554], [-4.156, -4.156, 4.554], [-8.311, -8.311, 4.554], [0.0, 0.0, 4.554], [-10.389, -4.122, 5.926], [-6.234, -4.108, 5.895], [-10.389, -8.36, 5.908], [-6.234, -8.361, 5.878], [-6.234, -6.244, 7.389], [-10.39, -6.254, 7.456], [-2.079, -2.054, 7.597], [-6.235, -2.086, 7.605], [-8.279, -6.254, 8.998], [-4.191, -6.248, 8.997], [-8.314, -2.066, 9.228], [-4.155, -2.065, 9.227], [-4.242, -4.269, 10.458], [-8.225, -4.275, 10.456], [-8.122, -8.201, 10.488], [-4.351, -8.198, 10.484], [-10.389, -4.809, 11.853], [-6.234, -4.08, 11.851], [-10.394, -7.49, 11.879], [-2.081, -0.13, 11.988], [-4.227, -2.092, 13.221], [-8.252, -2.108, 13.18], [-7.899, -6.191, 13.522], [-4.577, -6.178, 13.5], [-10.412, -8.02, 14.352], [-4.381, -0.411, 16.941], [-10.414, -4.977, 15.93], [-8.398, -0.459, 16.748], [1.748, -1.158, 21.156], [-6.221, -4.507, 18.054], [-6.181, -7.838, 21.082], [-1.975, -3.844, 20.679]]}}], "notes_on_the_results": {"notes": ["in cell 1 the two interfaces together are rich in the semiconductor's anions, as the search could choose among a face's endings and add atoms; a real contact with fewer to draw on could have another barrier", "in the cell part of the thin contact has sheared or left its crystal's sites, and the interface energy includes what that gained", "in its cell the two crystals have mixed, so the interface isn't abrupt: the barrier there is that of the mixed layer found, and not of the contact's own crystal and face, and the interface energy includes the heat of that reaction, as far as this thin cell and short search let it go", "the search could add or remove atoms at the chemical potentials given, as if from a reservoir, and the interface energy includes what that gained; had the two crystals been their only source, with pure elements left over or the alloy's proportions shifted, the same cells would give −0.09 J/m², or less if those elements reacted in turn", "along (001) this ordered alloy is a stack of pure planes, and the search tried only three of each face's four endings, so which parent compound's layer meets the contact, and a surplus of up to a plane, may come from that limit or from only a slight preference"]}, "run_times": ["structure search with the learned potential PET-MAD (79 atoms): 331 s on 16 vCPUs (Intel Xeon).", "r²SCAN relaxation in our DFT code (79 atoms): 147 s on 16 vCPUs (AMD EPYC).", "r²SCAN single point in our DFT code (79 atoms): 174 s on 16 vCPUs (AMD EPYC)."]}